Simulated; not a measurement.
{"formula": "Ru2BrCl5", "space_group": "Pmmn", "property": "Bader charges", "method": {"name": "r²SCAN+rVV10, with Bader's analysis of the density", "program": "our DFT code", "known_error": "In our tests on over 100 crystals, our DFT code's and VASP's mean charges of an element differed by 0.01 e in the median, and by about 0.3 e at most, in perchlorates, where our DFT code's match a calculation with all the electrons."}, "notes": ["A Bader charge is not an oxidation state: in a salt it's usually smaller, and in an alloy it also counts how the atoms share the space.", "Our own script averages the atoms' charges, and gives any maximum of the density on a bond between two like atoms of a non-metal or metalloid to those atoms.", "Electrons between the atoms, as in an electride, count as an atom's unless the density has a maximum there.", "The remaining notes are on the crystal's structure and ground state.", "Without a U, r²SCAN+rVV10 can turn an insulating oxide or halide with moments into a metal.", "r²SCAN+rVV10 can give a metal moments that are too large, or that the real one lacks, and can choose the wrong order."], "caution": "The crystal's structure or ground state is in some doubt; see the notes after the results.", "structure": {"origin_choice": 2, "cell": {"a": 5.642, "b": 10.529, "c": 6.182}, "sites": [["Ru", "4f", 0.5, 0.25, 0.2486], ["Br", "2a", 0.25, 0.25, 0.9193], ["Cl", "2b", 0.25, 0.75, 0.4436], ["Cl", "4e", 0.25, 0.094, 0.3991], ["Cl", "4e", 0.25, 0.5942, 0.9012]], "relaxed_in": "r²SCAN+rVV10", "starting_structure": "a calculated one, made by putting other elements into a structure from the Materials Project or the Crystallography Open Database and relaxing it with the learned potential PET-OMat"}, "values": {"mean_charges_e": {"Ru": 1.08, "Br": -0.23, "Cl": -0.39}, "mean_basin_volumes_Å3": {"Ru": 13.0, "Br": 29.3, "Cl": 25.7}}, "ground_state": {"method": "r²SCAN+rVV10", "program": "our DFT code", "energy_above_hull_meV_per_atom": 9, "magnetic_order": "ferromagnetic", "kind_of_order_is_decided_in_this_method": false}, "notes_on_the_results": {"notes": ["The remaining notes are on the crystal's structure and ground state.", "The magnetic order is undecided, since the lowest states are too close to rank with confidence."]}, "run_times": {"this_property": ["Our DFT code, r²SCAN+rVV10 single point with Bader charges (16 atoms, 280 k-points, spin-polarised): 80 s on 16 vCPUs (Intel Xeon)."]}}